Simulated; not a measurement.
{"what": "The passage of one Ta atom through monolayer 1H-MoSe₂ with O in place of one Se of the upper face.", "series": ["Metals through monolayer 1H-MoSe₂ with O in place of one Se of the upper face (the metal changes)", "Ta through openings in monolayer 1H-MoSe₂ (the opening changes)", "Ta through sheets with O in place of one chalcogen of the upper face (the sheet changes)"], "method": "Plane-wave PAW DFT in our DFT code, with a smooth cutoff about 540 eV, Gaussian smearing of 0.01 eV, a dipole correction and a search for lower electronic states at each minimum and top. Structures, and every value that names no other method, are from r²SCAN+rVV10 on Γ alone, at its own lattice constant. The values of HSE06+rVV10, rev-vdW-DF2, RPBE are single points at those structures, and not their own minima or saddles. HSE06's rVV10 has our DFT code's own fitted damping. RPBE has no dispersion. Each value under energies includes the change that r²SCAN+rVV10 gave on a Γ-centred 3×3 k-mesh. The periodic cell is neutral, with one guest, and the sheet free-standing, with no substrate, metal film or field. Energies are static, with no zero-point or thermal terms, and with collinear spin and no spin–orbit coupling.", "search": "The learned potential PET-MAD-S 1.6 proposed the structures: it dropped the atom on up to ten spots of each face (or of one, where they're alike) and put it at 16 random places in the sheet, all within 2.5 Å of the defect's middle, and relaxed 14 ways through, of which 2 had their minima relaxed in DFT. The minima and tops given here were then relaxed in r²SCAN+rVV10, with every atom free and the cell fixed, the tops by a climbing elastic band. The atom was also dropped into the widest channel in r²SCAN+rVV10 itself. The path is the lowest over all those hops, which may be joined through copies by symmetry. Hops that looked far lower than the highest weren't climbed. No path was tried on which the atom stays behind in place of one of the sheet's, so a lower route may exist.", "lab_check": "The barriers are unchecked, as we found no measured one for a metal's passage through a known opening. Against related measurements, mostly on supported sheets or bulk crystals, r²SCAN+rVV10 missed two of our marks. Taking a top under the free atom's energy plus 0.3 eV as passable, it gave 4 of 5 reported outcomes (3 of them inferred with DFT's help), but not the only one that was blocked, Au at bilayer silica. For K on graphene it gave a binding 46% (0.46 eV) stronger, and a height just over 7% lower, than those on graphite, against marks of 25% and 7%. It met our marks on 6 bond lengths in graphene's holes (1.2% off on average; 4 are EXAFS fits of N-doped carbon powders) and on adatoms' sites and magnetism (5 of 6 right, but not Co's site).", "known_errors": "The search can miss a lower path or minimum. A second one, with other random starts and twice the effort, moved 5 of 58 random cases' barriers by over 0.1 eV: one down by 0.4 eV (53%), and four up by 8 to 14%. Another learned potential led DFT to a barrier over 0.1 eV lower in 2 of 27 (by 4 to 5%), and to such a deeper minimum in 1 of 28 (by 7% of its binding). Cells about twice as large moved 10 barriers by 0.05 eV on average (1.5% of their mean, but 45% of the smallest), and their binding energies by up to 7%, though the cases that depend most on the k-mesh weren't among them. In 4 cases VASP, on the same structures, differed by up to 0.02 eV in the barrier (at most 8%) and up to 0.13 eV in the binding energy (29% of that one).", "definitions": "A minimum counts if the guest has pulled none of the sheet's atoms from its place and lies within 3.3 Å of the defect's axis, or else only where no other was found. A landing is the lowest such one that an atom dropped from that side relaxed into, which can lie within the sheet, or at which the proposed paths stopped at over 2.2 Å from the middle on that side, if the way from there has the same top. A barrier is the path's top over that landing, so it leaves out the energy to get away again afterwards. The binding energy is the free atom's and the empty sheet's, less that of the deepest minimum that counts, which needn't lie on the path. A height is over the sheet's middle plane, as that lies about the atom. The solid metal is bcc Ta.", "doubts": ["Some of these results are doubtful; see the notes after them."], "empty_sheet": {"cell": "Mo27Se53O1", "unstrained_lattice_constant_A": 3.304, "faces_are_alike": false, "widest_straight_channel_radius_to_the_nuclei_A": 1.83, "cell_moment_muB": {"r²SCAN+rVV10": 0.0, "HSE06+rVV10": 0.0, "rev-vdW-DF2": 0.0, "RPBE": 0.0}, "highest_filled_and_lowest_empty_level_from_the_upper_vacuum_eV": {"r²SCAN+rVV10": [-5.63, -4.09], "HSE06+rVV10": [-5.86, -3.95]}, "about": "This is the lowest form that was found from starts near the plain cut. One whose atoms have hopped to other sites could be lower.", "largest_move_as_the_opening_relaxed_A": 0.25}, "free_atom_moment_muB": {"r²SCAN+rVV10": 3.0, "HSE06+rVV10": 3.0, "rev-vdW-DF2": 3.0, "RPBE": 3.0}, "outcome": "A trap lies on the path, out of which the atom has to climb about 2.6 eV in r²SCAN+rVV10, more than the barrier from above. In r²SCAN+rVV10 the opening holds the atom 2.9 eV more tightly than the perfect sheet does, so getting away costs more than passing.", "energies": {"barrier_from_above_eV": {"r²SCAN+rVV10": 0.85, "HSE06+rVV10": 1.13, "rev-vdW-DF2": 0.79, "RPBE": 0.5}, "barrier_from_below_eV": {"r²SCAN+rVV10": 1.81, "HSE06+rVV10": 1.75, "rev-vdW-DF2": 1.77, "RPBE": 1.97}, "binding_energy_eV": {"r²SCAN+rVV10": 5.4, "HSE06+rVV10": 5.17, "rev-vdW-DF2": 5.37, "RPBE": 4.87}, "top_over_the_free_atom_eV": {"r²SCAN+rVV10": -3.59, "HSE06+rVV10": -3.43, "rev-vdW-DF2": -3.59, "RPBE": -2.91}, "deepest_minimum_over_the_solid_metal_eV": {"r²SCAN+rVV10": 2.9}, "top_over_the_solid_metal_eV": {"r²SCAN+rVV10": 4.72}, "deepest_minimum_over_an_adatom_on_the_perfect_sheet_eV": {"r²SCAN+rVV10": -2.89, "HSE06+rVV10": -2.78, "rev-vdW-DF2": -3.03, "RPBE": -3.17}, "top_over_an_adatom_on_the_perfect_sheet_eV": {"r²SCAN+rVV10": -1.08, "HSE06+rVV10": -1.03, "rev-vdW-DF2": -1.26, "RPBE": -1.2}}, "agreement": {"barrier_from_above": "The 4 functionals span 0.63 eV (74% of r²SCAN+rVV10's value), and agree on the sign.", "binding_energy": "The 4 functionals span 0.53 eV (10% of r²SCAN+rVV10's value), and agree on the sign.", "top_over_the_free_atom": "The 4 functionals span 0.68 eV (19% of r²SCAN+rVV10's value), and agree on the sign."}, "landing_from_above": {"height_A": 2.0, "nearest_neighbours_A": {"O": [1.85], "Mo": [2.5, 3.35, 3.35], "Se": [2.55, 2.55]}, "guest_hirshfeld_moment_muB": 1.02, "guest_bader_charge_e": 1.35, "sheet_bonds_opened": ["Mo–O from 2.06 to 3.29 Å"], "largest_move_of_a_sheet_atom_A": 0.75, "cell_moment_muB": {"r²SCAN+rVV10": 1.0, "HSE06+rVV10": 1.0, "rev-vdW-DF2": 1.0, "RPBE": 1.0}, "highest_filled_and_lowest_empty_level_from_the_upper_vacuum_eV": {"r²SCAN+rVV10": [-4.48, -4.13], "HSE06+rVV10": [-4.74, -4.02]}}, "landing_from_below": {"height_A": -1.98, "nearest_neighbours_A": {"Se": [2.32, 2.62, 2.64], "Mo": [2.65, 2.67, 3.23]}, "guest_hirshfeld_moment_muB": 0.23, "guest_bader_charge_e": 1.3, "sheet_bonds_opened": ["Mo–Se from 2.52 to 4.56 Å", "Mo–Se from 2.53 to 4.09 Å", "Mo–Se from 2.53 to 4.60 Å"], "largest_move_of_a_sheet_atom_A": 2.23, "cell_moment_muB": {"r²SCAN+rVV10": 1.0, "HSE06+rVV10": 1.0, "rev-vdW-DF2": 1.0, "RPBE": 1.0}, "highest_filled_and_lowest_empty_level_from_the_upper_vacuum_eV": {"r²SCAN+rVV10": [-5.3, -4.78], "HSE06+rVV10": [-5.59, -4.65]}}, "top_of_the_path": {"height_A": -1.63, "nearest_neighbours_A": {"Se": [2.32, 2.5, 2.71, 2.88], "Mo": [2.71, 2.77, 3.22, 3.27]}, "guest_hirshfeld_moment_muB": 0.15, "guest_bader_charge_e": 1.39, "sheet_bonds_opened": ["Mo–Se from 2.54 to 4.06 Å", "Mo–Se from 2.54 to 4.46 Å", "Mo–Se from 2.52 to 4.24 Å", "Mo–Se from 2.54 to 3.73 Å"], "sheet_bonds_made": ["Mo–Se from 4.05 to 2.72 Å"], "largest_move_of_a_sheet_atom_A": 1.55, "cell_moment_muB": {"r²SCAN+rVV10": 1.0, "HSE06+rVV10": 1.0, "rev-vdW-DF2": 1.0, "RPBE": 1.0}, "highest_filled_and_lowest_empty_level_from_the_upper_vacuum_eV": {"r²SCAN+rVV10": [-5.19, -4.8], "HSE06+rVV10": [-5.45, -4.66]}, "energy_of_bending_the_sheet_alone_eV": 8.11}, "lower_minimum_with_an_atom_of_the_sheet_out_of_its_place": {"under_the_deepest_that_counts_eV": 0.82, "height_A": 2.03, "from_the_axis_A": 0.69, "nearest_neighbours_A": {"O": [1.73], "Se": [2.68, 2.68], "Mo": [2.69, 2.69, 3.19]}, "sheet_bonds_opened": ["Mo–O from 2.06 to 4.03 Å", "Mo–O from 2.06 to 4.03 Å", "Mo–O from 2.06 to 3.54 Å"]}, "path": {"about": "From above to below, in r²SCAN+rVV10, without the finer mesh. Energies count from the landing from above, and the images' include the smearing's entropy.", "steps": [{"minimum_eV": 0.0, "height_A": 2.0, "nearest_neighbours_A": {"O": [1.85], "Mo": [2.5, 3.35, 3.35], "Se": [2.55, 2.55]}}, {"hop": "climbed", "top_eV": 0.1, "images_height_A": [2.0, 2.07, 1.93, 1.69, 1.93, 2.03], "images_eV": [0.0, 0.1, -0.36, -1.16, -1.52, -1.78], "images_cell_moment_muB": [1.0, 1.0, 1.0, 1.0, 1.0, 1.0]}, {"minimum_eV": -1.78, "height_A": 2.03, "nearest_neighbours_A": {"O": [1.73], "Se": [2.68, 2.68], "Mo": [2.69, 2.69, 3.19]}}, {"hop": "climbed", "top_eV": 0.21, "images_height_A": [2.03, 1.91, 1.69, 1.74, 1.51, 1.54], "images_eV": [-1.78, -1.43, -1.0, 0.21, 0.18, -0.13], "images_cell_moment_muB": [1.0, 1.0, 1.0, 1.0, 1.0, 1.0]}, {"minimum_eV": -0.13, "height_A": 1.54, "nearest_neighbours_A": {"O": [1.94], "Mo": [2.38, 2.9, 3.01], "Se": [2.51, 2.65, 2.7]}}, {"hop": "climbed", "top_eV": 0.48, "images_height_A": [1.54, 1.56, 1.28, 0.96, 1.08], "images_eV": [-0.13, 0.03, 0.48, 0.12, 0.03], "images_cell_moment_muB": [1.0, 1.0, 1.0, 1.0, 1.0]}, {"minimum_eV": 0.03, "height_A": 1.08, "nearest_neighbours_A": {"O": [2.01], "Se": [2.47, 2.59, 2.65, 2.73], "Mo": [2.53, 2.77, 2.89]}}, {"hop": "climbed", "top_eV": 0.33, "images_height_A": [1.08, 1.03, 0.69, 0.3, 0.02], "images_eV": [0.03, 0.17, 0.33, 0.23, 0.08], "images_cell_moment_muB": [1.0, 1.0, 1.0, 1.0, 1.0]}, {"minimum_eV": 0.08, "height_A": 0.02, "nearest_neighbours_A": {"O": [2.17], "Se": [2.5, 2.52, 2.69, 2.72, 2.75], "Mo": [2.57, 2.57, 2.64]}}, {"hop": "climbed", "top_eV": 0.76, "images_height_A": [0.02, -0.17, -0.28, -0.43, -0.56], "images_eV": [0.08, 0.76, 0.58, 0.27, 0.15], "images_cell_moment_muB": [1.0, 1.0, 1.0, 1.0, 1.0]}, {"minimum_eV": 0.15, "height_A": -0.56, "nearest_neighbours_A": {"O": [2.25], "Se": [2.5, 2.51, 2.68, 2.77, 2.99, 3.05], "Mo": [2.54, 2.6, 2.66, 3.44]}}, {"hop": "climbed", "top_eV": 0.81, "images_height_A": [-0.56, -0.8, -0.95, -1.13, -1.63, -1.93, -2.06, -2.12], "images_eV": [0.15, 0.36, 0.41, 0.65, 0.81, 0.12, -0.21, -0.74], "images_cell_moment_muB": [1.0, 1.0, 1.0, 1.0, 1.0, 1.0, 1.0, 1.0]}, {"minimum_eV": -0.74, "height_A": -2.12, "nearest_neighbours_A": {"Se": [2.32, 2.64, 2.64], "Mo": [2.66, 2.66, 3.18]}}, {"hop": "climbed", "top_eV": 0.7, "images_height_A": [-2.12, -2.05, -1.98, -1.8, -1.82, -1.73, -1.64, -1.9, -1.98], "images_eV": [-0.74, -0.37, -0.05, 0.38, 0.7, 0.24, -0.32, -0.74, -0.96], "images_cell_moment_muB": [1.0, 1.0, 1.0, 1.0, 1.0, 1.0, 1.0, 1.0, 1.0]}, {"minimum_eV": -0.96, "height_A": -1.98, "nearest_neighbours_A": {"Se": [2.32, 2.62, 2.64], "Mo": [2.65, 2.67, 3.23]}}], "crosses_this_far_from_the_axis_A": 1.8, "higher_paths_tops_eV": [0.88]}, "structures": {"about": "Cartesian positions in Å, from r²SCAN+rVV10, of the guest and of 24 of the sheet's atoms about its way.", "cell": [[14.866, 8.583, 0.0], [-14.866, 8.583, 0.0], [0.0, 0.0, 17.0]], "empty": ["Mo 3.28 -1.89 -0.03", "Mo 1.55 0.89 -0.09", "Se 3.20 0.01 1.62", "Se 3.30 0.01 -1.68", "Mo -1.55 0.89 -0.10", "O 0.00 0.00 0.93", "Se 0.00 0.00 -1.90", "Mo -3.29 3.79 0.00", "Se -1.61 2.77 1.62", "Se -1.66 2.85 -1.68", "Mo 0.00 3.79 -0.03", "Se 1.61 2.77 1.62", "Se 1.66 2.85 -1.68", "Se 0.00 5.68 1.66", "Mo 3.29 3.79 0.00", "Mo -3.28 -1.90 -0.03", "Se -1.59 -2.78 1.62", "Se -1.64 -2.86 -1.68", "Mo 0.00 -1.78 -0.10", "Se 1.59 -2.78 1.62", "Se 1.64 -2.86 -1.68", "Mo -4.93 0.96 0.00", "Se -3.20 0.01 1.62", "Se -3.30 0.01 -1.68"], "landing_from_above": ["Ta -0.96 0.55 2.04", "Mo 3.32 -1.92 -0.03", "Mo 1.69 0.89 0.02", "Se 3.37 -0.04 1.66", "Se 3.30 0.01 -1.67", "Mo -2.01 1.15 -0.14", "O 0.53 -0.30 1.37", "Se -0.12 0.07 -1.56", "Mo -3.32 3.84 -0.06", "Se -1.67 2.99 1.76", "Se -1.62 3.00 -1.76", "Mo 0.01 3.84 0.04", "Se 1.63 2.78 1.70", "Se 1.64 2.82 -1.60", "Se 0.00 5.76 1.68", "Mo 3.30 3.79 0.04", "Mo -3.32 -1.92 0.04", "Se -1.60 -2.80 1.70", "Se -1.62 -2.83 -1.60", "Mo 0.08 -1.91 0.02", "Se 1.72 -2.89 1.66", "Se 1.64 -2.87 -1.67", "Mo -4.98 0.95 -0.06", "Se -3.42 -0.05 1.76", "Se -3.41 -0.10 -1.76"], "landing_from_below": ["Ta -0.98 2.47 -1.94", "Mo 3.28 -1.89 -0.03", "Mo 1.56 0.89 -0.08", "Se 3.22 0.00 1.62", "Se 3.31 0.01 -1.69", "Mo -1.56 0.84 0.07", "O 0.06 -0.01 0.97", "Se -0.01 0.04 -1.95", "Mo -3.20 3.74 0.04", "Se -1.59 2.74 1.74", "Se -2.13 3.09 -3.85", "Mo 0.02 3.82 0.15", "Se 1.66 2.74 1.68", "Se 1.62 2.85 -1.70", "Se -0.01 5.75 1.77", "Mo 3.28 3.80 0.03", "Mo -3.29 -1.89 0.03", "Se -1.58 -2.77 1.65", "Se -1.65 -2.85 -1.65", "Mo -0.01 -1.78 -0.07", "Se 1.60 -2.78 1.63", "Se 1.62 -2.86 -1.67", "Mo -4.93 0.96 0.05", "Se -3.28 -0.01 1.72", "Se -3.28 0.05 -1.61"], "top_of_the_path": ["Ta -0.60 0.98 -1.55", "Mo 3.33 -1.89 -0.01", "Mo 1.70 0.93 -0.01", "Se 3.34 -0.01 1.69", "Se 3.31 0.00 -1.68", "Mo -1.53 0.01 0.80", "O 0.35 -0.11 1.22", "Se -0.13 -0.31 -3.42", "Mo -3.33 3.83 -0.06", "Se -1.60 2.52 1.28", "Se -1.69 3.18 -2.01", "Mo 0.07 3.80 -0.16", "Se 1.62 2.83 1.60", "Se 1.66 2.75 -1.81", "Se 0.00 5.64 1.59", "Mo 3.27 3.78 -0.06", "Mo -3.48 -1.94 0.17", "Se -1.54 -2.56 1.71", "Se -1.62 -2.71 -1.48", "Mo 0.29 -1.77 -0.01", "Se 1.72 -2.81 1.70", "Se 1.71 -2.83 -1.73", "Mo -5.03 0.99 0.12", "Se -3.69 -0.12 2.00", "Se -3.14 0.08 -1.29"]}, "notes_on_the_results": {"doubts": ["At the landing from below the guest has pulled one of the sheet's atoms from its place, so the opening has changed."]}, "run_times": ["relaxation with r²SCAN+rVV10 in our DFT code (3 atoms): 7 s on 8 vCPUs (AMD EPYC).", "starting structures, relaxed by the learned potential PET-MAD-S 1.6 (81 atoms): 52 s on 4 vCPUs (AMD EPYC).", "r²SCAN+rVV10 relaxations in our DFT code, with searches for lower electronic states, 23 runs (81 to 82 atoms): 172 to 3,759 s each on 16 vCPUs (AMD EPYC, AMD EPYC 9755, AMD EPYC 9R45, Intel Xeon, Intel Xeon 6975P-C).", "a search for resting places and paths, by the learned potential PET-MAD-S 1.6 (82 atoms): 1,706 s on 8 vCPUs (Intel Xeon).", "r²SCAN+rVV10 climbing elastic band in our DFT code, with a search for lower electronic states at its top, 12 runs (82 atoms): 1,663 to 6,264 s each on 16 vCPUs (AMD EPYC, Intel Xeon).", "single points in our DFT code, with searches for lower electronic states, by r²SCAN+rVV10, rev-vdW-DF2, RPBE, 5 runs (1 to 82 atoms): 60 to 3,538 s each on 16 vCPUs (AMD EPYC, Intel Xeon).", "HSE06+rVV10 single point in our DFT code, started from r²SCAN+rVV10's, with searches for lower electronic states, 4 runs (1 to 82 atoms): 27 to 139 s each on one H100.", "single points in our DFT code, with searches for lower electronic states, by r²SCAN+rVV10 (81 atoms): 474 s on 16 vCPUs (AMD EPYC).", "HSE06+rVV10 single point in our DFT code, started from r²SCAN+rVV10's, with searches for lower electronic states (81 atoms): 54 s on one H200.", "r²SCAN+rVV10 relaxation of the solid metal in our DFT code (1 atoms): 10 s on 8 vCPUs (AMD EPYC)."]}